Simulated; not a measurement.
{"formula": "Cs2AuPS4", "space_group": "Pbcm", "property": "band gap", "method": {"name": "HSE06, without phonons or spin–orbit coupling, but for the values that name the coupling", "program": "dft", "known_error": "In our tests on 150 semiconductors to which it gave 1 to 4 eV, HSE06 missed the measured gap by 0.3 eV on average, and was up to about 1 eV too narrow in ionic ones."}, "notes": ["The change that spin–orbit coupling makes to the gap is from HSE06 made self-consistent with it.", "In our tests on 16 gaps under 4 eV, HSE06 with the coupling was 0.2 eV narrower than measured on average, and it can be 1 eV narrower in an ionic crystal.", "Coordinates of k are in the reciprocal axes of the conventional cell."], "values": {"band_gap_eV": 3.03, "gap_type": "direct", "valence_top_at": "zone-boundary point k = (0.5, 0, 0)", "conduction_bottom_at": "zone-boundary point k = (0.5, 0, 0)", "least_direct_gap_eV": 3.03, "band_gap_with_spin_orbit_eV": 2.97, "least_direct_gap_with_spin_orbit_eV": 2.97}, "structure": {"cell": {"a": 6.851, "b": 20.105, "c": 7.018}, "sites": [["Cs", "4d", 0.1031, 0.1642, 0.25], ["Cs", "4d", 0.293, 0.4854, 0.25], ["Au", "4c", 0.6092, 0.25, 0], ["P", "4d", 0.2244, 0.8868, 0.25], ["S", "4d", 0.0319, 0.3382, 0.25], ["S", "4d", 0.2041, 0.9871, 0.25], ["S", "8e", 0.3873, 0.6359, 0.5056]], "relaxed_in": "r²SCAN+rVV10", "starting_structure": "a calculated one from the Materials Project"}, "ground_state": {"method": "r²SCAN+rVV10", "program": "dft", "energy_above_hull_meV_per_atom": 0, "band_gap_eV": 2.31, "band_gap_with_spin_orbit_eV": 2.25, "magnetic_order": "none"}, "run_times": {"this_property": ["HSE06 single point with band energies, 2 runs (32 atoms, 9 k-points): 26 s (bands at 1 k-point) and 45 s (bands at 7 k-points) on 32 vCPUs (AMD EPYC).", "HSE06+SOC single point with band energies (32 atoms, 9 k-points, bands at 1 k-point): 2.6 min on 32 vCPUs (AMD EPYC).", "Together these used 2.0 vCPU-hours."]}}